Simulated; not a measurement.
{"formula": "ScHfN2", "space_group": "P6_3/mmc", "property": "electric field gradients and quadrupole couplings", "method": {"name": "r²SCAN", "program": "dft", "known_error": "In our tests on 74 crystals, 83 quadrupole couplings of various elements lay typically 10% from the measured ones, and within 25% four times in five, though small ones can be far off."}, "notes": ["The gradients are for atoms at rest. Vzz is the tensor's principal value of largest size. A coupling is the size of eQVzz/h, for the isotope's tabulated quadrupole moment Q (Stone, IAEA, INDC(NDS)-0833, 2021).", "Spin–orbit coupling is left out, which can move the gradients at and beside Hf. In our tests it moved some heavy elements' by next to nothing, and Bi's in Bi₂Se₃ by over half."], "caution": "Some of these results are doubtful; see the notes after them.", "structure": {"cell": {"a": 3.174, "c": 10.605}, "sites": [["Sc", "2c", "1/3", "2/3", 0.25], ["Hf", "2a", 0, 0, 0], ["N", "4f", "1/3", "2/3", 0.6184]], "relaxed_in": "r²SCAN", "starting_structure": "a calculated one from the Alexandria database"}, "values": {"sites": {"Sc": {"Vzz_1e21_V_per_m2": -0.99, "asymmetry": 0.0, "Vzz_axis": "along c", "isotope": "45Sc", "quadrupole_coupling_size_MHz": 5.28, "highest_NQR_line_MHz": 1.13}, "Hf": {"Vzz_1e21_V_per_m2": 1.7, "asymmetry": 0.0, "isotope": "177Hf", "quadrupole_coupling_size_MHz": 138, "highest_NQR_line_MHz": 29.6}, "N": {"Vzz_1e21_V_per_m2": -0.42, "asymmetry": 0.0, "isotope": "14N", "quadrupole_coupling_size_MHz": 0.21, "highest_NQR_line_MHz": 0.157}}}, "ground_state": {"method": "r²SCAN", "program": "dft", "energy_above_hull_meV_per_atom": 81, "magnetic_order": "none"}, "notes_on_the_results": {"notes": ["At Hf and N, a coarser mesh of k-points may change the gradient by up to a quarter, or by 0.04 × 10²¹ V/m² where it is small.", "The remaining notes are on the crystal's structure and ground state.", "The crystal lies 81 meV per atom above another structure of this formula, one from Alexandria in space group R-3m."]}, "run_times": {"this_property": ["r²SCAN single point with electric field gradients (8 atoms, 5,408 k-points): 7 s on 16 vCPUs (AMD EPYC).", "r²SCAN single point with electric field gradients (8 atoms, 2,400 k-points): 25 s on 4 vCPUs (AMD EPYC).", "Together these used 3.5 vCPU-minutes."]}}